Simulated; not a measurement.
{"material": "amorphous Al₀.₈Zn₀.₂O₁.₄ on GaN", "family": "amorphous insulators on GaN and silicon carbide", "design": {"channel": "GaN", "host": "Al", "guest": "Zn", "share": 0.2, "nitrogen": 0}, "what": "one periodic stack of amorphous Al₀.₈Zn₀.₂O₁.₄ and GaN(0001), with two interfaces", "formula": "Al44Ga120Zn11H18N120O86", "method": "Quenched from the melt with the learned potential PET-MAD, and partly relaxed in r²SCAN with the channel's inner planes held. The barriers use this stack's line-up, HSE06 edges for the channel, and dielectric-dependent PBE0 edges for the vibrating glass. The channel is two mirrored halves, whose backs are capped with hydrogen and face each other across a gap.", "check_against_measurements": {"summary": "Barriers for holes were compared with 18 photoemission values from three groups, mostly of simple oxides on GaN. A change of insulator within one group's values was 0.63 eV off, against 1.03 eV for predicting no change, but among the metal oxides alone it was hardly better than predicting no change. Barriers for electrons failed the same check (1.6 eV off, no better than no change), and oxynitrides, the interface's own dipole and the other properties are unchecked.", "properties": {"barrier for holes": {"bar": "missed, with an error in a change of 0.63 eV, where 0.5 was allowed and predicting no change gives 1.03", "least_change_taken_as_resolved": "0.65 eV"}}, "failed": {"barrier for electrons": "an error in a change of 1.63 eV, against a bar of 0.50 and 1.60 for predicting no change"}}, "known_limit": "Against 12 measured cases on GaN and SiC, ten of this method's conduction edges were within about 0.8 eV, as often high as low. MgO's was about 3 eV too low, and that of an oxide of Al and Ti 1.5 eV too high. So a change in the barrier for electrons between insulators was no better than predicting none.", "caveats": ["By our own rule, a cell is partly crystallised if its cations' strongest Bragg peak is over half a perfect crystal's. Glassy ones have 0.15 to 0.4 of it, and some lie between.", "The hybrid's gaps of these glasses can miss those of real films by about 2 eV either way. Silica's is 9.9 eV against a measured 8.9 (Afanas'ev and Stesmans, 2000), and MgO's barriers on GaN are 2.3 eV for holes and 0.1 for electrons, against a measured 1.2 and 2.8 (Supardan and colleagues, 2019)."], "against_photoemission": "This very pair wasn't compared. In the check's Al₂O₃ on GaN, the insulator's conduction edge over the channel's valence edge is 0.13 eV above the median of 3 series of measurements (whose values span 0.8 eV), and the barrier for holes is within 0.1 eV of the median of 2 series of measurements (whose values span 0.8 eV). This design may miss by another amount.", "quench_ps": 13.8, "partly_crystallised": false, "strongest_bragg_peak_of_the_cations": 0.155, "barriers_ev": {"electrons": 2.622, "holes": 0.679}, "r2scan_gap_at_one_k_point_ev": 1.175, "largest_force_left_ev_angstrom": 0.07, "structure_from_learned_potential": {"lattice_angstrom": [[9.567, 5.524, 0.0], [-9.567, 5.524, 0.0], [0.0, 0.0, 47.032]], "sites_fractional": [["Ga", 0.006, 0.4985, 0.5963], ["Ga", 0.1659, 0.8268, 0.5968], ["Ga", 0.0011, 0.9978, 0.5956], ["Ga", 0.1765, 0.3354, 0.5949], ["Ga", 0.3341, 0.6695, 0.5966], ["Ga", 0.3342, 0.1663, 0.5944], ["Ga", 0.5067, 0.5004, 0.5933], ["Ga", 0.6636, 0.8262, 0.597], ["Ga", 0.5046, 0.0065, 0.5944], ["Ga", 0.6701, 0.3321, 0.5974], ["Ga", 0.8333, 0.6621, 0.5963], ["Ga", 0.846, 0.1712, 0.5985], ["N", 0.1688, 0.6653, 0.582], ["N", 0.3316, 0.9966, 0.583], ["N", 0.1664, 0.1639, 0.5822], ["N", 0.3404, 0.5065, 0.5824], ["N", 0.5026, 0.8357, 0.5832], ["N", 0.5048, 0.3316, 0.5815], ["N", 0.6721, 0.6687, 0.582], ["N", 0.831, 0.9966, 0.5847], ["N", 0.6774, 0.1698, 0.5835], ["N", 0.8369, 0.4973, 0.5837], ["N", 0.0009, 0.8311, 0.5829], ["N", 0.0072, 0.3332, 0.5824], ["Ga", 0.1668, 0.6663, 0.541], ["Ga", 0.3323, 0.9989, 0.5412], ["Ga", 0.1664, 0.1663, 0.5408], ["Ga", 0.3339, 0.5013, 0.5409], ["Ga", 0.5001, 0.8333, 0.5414], ["Ga", 0.5014, 0.3331, 0.5406], ["Ga", 0.6679, 0.6678, 0.5407], ["Ga", 0.8325, 0.9996, 0.542], ["Ga", 0.6692, 0.168, 0.5416], ["Ga", 0.8339, 0.4995, 0.5417], ["Ga", 0.0003, 0.8329, 0.5414], ["Ga", 0.0002, 0.3329, 0.5412], ["N", 0.0, 0.5, 0.5277], ["N", 0.1667, 0.8333, 0.5277], ["N", 0.0, 0.0, 0.5277], ["N", 0.1667, 0.3333, 0.5277], ["N", 0.3333, 0.6667, 0.5277], ["N", 0.3333, 0.1667, 0.5277], ["N", 0.5, 0.5, 0.5277], ["N", 0.6667, 0.8333, 0.5277], ["N", 0.5, 0.0, 0.5277], ["N", 0.6667, 0.3333, 0.5277], ["N", 0.8333, 0.6667, 0.5277], ["N", 0.8333, 0.1667, 0.5277], ["Ga", 0.0, 0.5, 0.4861], ["Ga", 0.1667, 0.8333, 0.4861], ["Ga", 0.0, 0.0, 0.4861], ["Ga", 0.1667, 0.3333, 0.4861], ["Ga", 0.3333, 0.6667, 0.4861], ["Ga", 0.3333, 0.1667, 0.4861], ["Ga", 0.5, 0.5, 0.4861], ["Ga", 0.6667, 0.8333, 0.4861], ["Ga", 0.5, 0.0, 0.4861], ["Ga", 0.6667, 0.3333, 0.4861], ["Ga", 0.8333, 0.6667, 0.4861], ["Ga", 0.8333, 0.1667, 0.4861], ["N", 0.1667, 0.6667, 0.4725], ["N", 0.3333, 1.0, 0.4725], ["N", 0.1667, 0.1667, 0.4725], ["N", 0.3333, 0.5, 0.4725], ["N", 0.5, 0.8333, 0.4725], ["N", 0.5, 0.3333, 0.4725], ["N", 0.6667, 0.6667, 0.4725], ["N", 0.8333, 1.0, 0.4725], ["N", 0.6667, 0.1667, 0.4725], ["N", 0.8333, 0.5, 0.4725], ["N", 0.0, 0.8333, 0.4725], ["N", 1.0, 0.3333, 0.4725], ["Ga", 0.1667, 0.6667, 0.4309], ["Ga", 0.3333, 1.0, 0.4309], ["Ga", 0.1667, 0.1667, 0.4309], ["Ga", 0.3333, 0.5, 0.4309], ["Ga", 0.5, 0.8333, 0.4309], ["Ga", 0.5, 0.3333, 0.4309], ["Ga", 0.6667, 0.6667, 0.4309], ["Ga", 0.8333, 1.0, 0.4309], ["Ga", 0.6667, 0.1667, 0.4309], ["Ga", 0.8333, 0.5, 0.4309], ["Ga", 0.0, 0.8333, 0.4309], ["Ga", 1.0, 0.3333, 0.4309], ["N", 0.0, 0.5, 0.4173], ["N", 0.1667, 0.8333, 0.4173], ["N", 0.0, 0.0, 0.4173], ["N", 0.1667, 0.3333, 0.4173], ["N", 0.3333, 0.6667, 0.4173], ["N", 0.3333, 0.1667, 0.4173], ["N", 0.5, 0.5, 0.4173], ["N", 0.6667, 0.8333, 0.4173], ["N", 0.5, 0.0, 0.4173], ["N", 0.6667, 0.3333, 0.4173], ["N", 0.8333, 0.6667, 0.4173], ["N", 0.8333, 0.1667, 0.4173], ["Ga", 0.0, 0.5, 0.3757], ["Ga", 0.1667, 0.8333, 0.3757], ["Ga", 0.0, 0.0, 0.3757], ["Ga", 0.1667, 0.3333, 0.3757], ["Ga", 0.3333, 0.6667, 0.3757], ["Ga", 0.3333, 0.1667, 0.3757], ["Ga", 0.5, 0.5, 0.3757], ["Ga", 0.6667, 0.8333, 0.3757], ["Ga", 0.5, 0.0, 0.3757], ["Ga", 0.6667, 0.3333, 0.3757], ["Ga", 0.8333, 0.6667, 0.3757], ["Ga", 0.8333, 0.1667, 0.3757], ["N", 0.1667, 0.6667, 0.3621], ["N", 0.3333, 1.0, 0.3621], ["N", 0.1667, 0.1667, 0.3621], ["N", 0.3333, 0.5, 0.3621], ["N", 0.5, 0.8333, 0.3621], ["N", 0.5, 0.3333, 0.3621], ["N", 0.6667, 0.6667, 0.3621], ["N", 0.8333, 1.0, 0.3621], ["N", 0.6667, 0.1667, 0.3621], ["N", 0.8333, 0.5, 0.3621], ["N", 0.0, 0.8333, 0.3621], ["N", 1.0, 0.3333, 0.3621], ["H", 0.3333, 1.0, 0.3404], ["H", 0.1667, 0.1667, 0.3404], ["H", 0.3333, 0.5, 0.3404], ["H", 0.5, 0.8333, 0.3404], ["H", 0.6667, 0.6667, 0.3404], ["H", 0.6667, 0.1667, 0.3404], ["H", 0.8333, 0.5, 0.3404], ["H", 0.0, 0.8333, 0.3404], ["H", 1.0, 0.3333, 0.3404], ["Ga", 0.0008, 0.5121, 0.998], ["Ga", 0.1618, 0.8367, 0.9995], ["Ga", 0.9953, 0.9933, 0.9985], ["Ga", 0.1632, 0.3278, 0.0057], ["Ga", 0.3277, 0.6625, 0.0016], ["Ga", 0.3333, 0.1675, 0.9986], ["Ga", 0.4992, 0.496, 0.0014], ["Ga", 0.663, 0.8307, 0.0029], ["Ga", 0.4906, 0.9933, 0.9964], ["Ga", 0.668, 0.3306, 0.0028], ["Ga", 0.8267, 0.6625, 0.0006], ["Ga", 0.8284, 0.1586, 0.9998], ["N", 0.1666, 0.6699, 0.0141], ["N", 0.333, 0.0013, 0.0125], ["N", 0.1618, 0.1608, 0.0136], ["N", 0.3302, 0.4953, 0.0144], ["N", 0.4937, 0.8319, 0.0131], ["N", 0.5019, 0.3327, 0.0145], ["N", 0.6627, 0.6634, 0.0147], ["N", 0.8307, 0.9979, 0.0147], ["N", 0.6604, 0.1576, 0.0129], ["N", 0.834, 0.4994, 0.0144], ["N", 0.9916, 0.8289, 0.0144], ["N", 0.9964, 0.3355, 0.0102], ["Ga", 0.1665, 0.6678, 0.0553], ["Ga", 0.3339, 0.0003, 0.0544], ["Ga", 0.1659, 0.1639, 0.0556], ["Ga", 0.3345, 0.5008, 0.0563], ["Ga", 0.4993, 0.8346, 0.0551], ["Ga", 0.4998, 0.3329, 0.0556], ["Ga", 0.6672, 0.6663, 0.0559], ["Ga", 0.8339, 1.0, 0.0556], ["Ga", 0.6648, 0.1642, 0.0549], ["Ga", 0.8341, 0.5007, 0.0556], ["Ga", 0.999, 0.8329, 0.0552], ["Ga", 0.998, 0.3342, 0.0551], ["N", 0.0, 0.5, 0.0688], ["N", 0.1667, 0.8333, 0.0688], ["N", 0.0, 0.0, 0.0688], ["N", 0.1667, 0.3333, 0.0688], ["N", 0.3333, 0.6667, 0.0688], ["N", 0.3333, 0.1667, 0.0688], ["N", 0.5, 0.5, 0.0688], ["N", 0.6667, 0.8333, 0.0688], ["N", 0.5, 0.0, 0.0688], ["N", 0.6667, 0.3333, 0.0688], ["N", 0.8333, 0.6667, 0.0688], ["N", 0.8333, 0.1667, 0.0688], ["Ga", 0.0, 0.5, 0.1104], ["Ga", 0.1667, 0.8333, 0.1104], ["Ga", 0.0, 0.0, 0.1104], ["Ga", 0.1667, 0.3333, 0.1104], ["Ga", 0.3333, 0.6667, 0.1104], ["Ga", 0.3333, 0.1667, 0.1104], ["Ga", 0.5, 0.5, 0.1104], ["Ga", 0.6667, 0.8333, 0.1104], ["Ga", 0.5, 0.0, 0.1104], ["Ga", 0.6667, 0.3333, 0.1104], ["Ga", 0.8333, 0.6667, 0.1104], ["Ga", 0.8333, 0.1667, 0.1104], ["N", 0.1667, 0.6667, 0.1241], ["N", 0.3333, 1.0, 0.1241], ["N", 0.1667, 0.1667, 0.1241], ["N", 0.3333, 0.5, 0.1241], ["N", 0.5, 0.8333, 0.1241], ["N", 0.5, 0.3333, 0.1241], ["N", 0.6667, 0.6667, 0.1241], ["N", 0.8333, 1.0, 0.1241], ["N", 0.6667, 0.1667, 0.1241], ["N", 0.8333, 0.5, 0.1241], ["N", 0.0, 0.8333, 0.1241], ["N", 1.0, 0.3333, 0.1241], ["Ga", 0.1667, 0.6667, 0.1657], ["Ga", 0.3333, 1.0, 0.1657], ["Ga", 0.1667, 0.1667, 0.1657], ["Ga", 0.3333, 0.5, 0.1657], ["Ga", 0.5, 0.8333, 0.1657], ["Ga", 0.5, 0.3333, 0.1657], ["Ga", 0.6667, 0.6667, 0.1657], ["Ga", 0.8333, 1.0, 0.1657], ["Ga", 0.6667, 0.1667, 0.1657], ["Ga", 0.8333, 0.5, 0.1657], ["Ga", 0.0, 0.8333, 0.1657], ["Ga", 1.0, 0.3333, 0.1657], ["N", 0.0, 0.5, 0.1793], ["N", 0.1667, 0.8333, 0.1793], ["N", 0.0, 0.0, 0.1793], ["N", 0.1667, 0.3333, 0.1793], ["N", 0.3333, 0.6667, 0.1793], ["N", 0.3333, 0.1667, 0.1793], ["N", 0.5, 0.5, 0.1793], ["N", 0.6667, 0.8333, 0.1793], ["N", 0.5, 0.0, 0.1793], ["N", 0.6667, 0.3333, 0.1793], ["N", 0.8333, 0.6667, 0.1793], ["N", 0.8333, 0.1667, 0.1793], ["Ga", 0.0, 0.5, 0.2209], ["Ga", 0.1667, 0.8333, 0.2209], ["Ga", 0.0, 0.0, 0.2209], ["Ga", 0.1667, 0.3333, 0.2209], ["Ga", 0.3333, 0.6667, 0.2209], ["Ga", 0.3333, 0.1667, 0.2209], ["Ga", 0.5, 0.5, 0.2209], ["Ga", 0.6667, 0.8333, 0.2209], ["Ga", 0.5, 0.0, 0.2209], ["Ga", 0.6667, 0.3333, 0.2209], ["Ga", 0.8333, 0.6667, 0.2209], ["Ga", 0.8333, 0.1667, 0.2209], ["N", 0.1667, 0.6667, 0.2345], ["N", 0.3333, 1.0, 0.2345], ["N", 0.1667, 0.1667, 0.2345], ["N", 0.3333, 0.5, 0.2345], ["N", 0.5, 0.8333, 0.2345], ["N", 0.5, 0.3333, 0.2345], ["N", 0.6667, 0.6667, 0.2345], ["N", 0.8333, 1.0, 0.2345], ["N", 0.6667, 0.1667, 0.2345], ["N", 0.8333, 0.5, 0.2345], ["N", 0.0, 0.8333, 0.2345], ["N", 1.0, 0.3333, 0.2345], ["H", 0.3333, 1.0, 0.2562], ["H", 0.1667, 0.1667, 0.2562], ["H", 0.3333, 0.5, 0.2562], ["H", 0.5, 0.8333, 0.2562], ["H", 0.6667, 0.6667, 0.2562], ["H", 0.6667, 0.1667, 0.2562], ["H", 0.8333, 0.5, 0.2562], ["H", 0.0, 0.8333, 0.2562], ["H", 1.0, 0.3333, 0.2562], ["Al", 0.5683, 0.1102, 0.7418], ["Al", 0.4612, 0.0119, 0.8037], ["O", 0.817, 0.629, 0.9609], ["O", 0.5584, 0.9312, 0.8123], ["Al", 0.7426, 0.7288, 0.8448], ["Al", 0.3785, 0.907, 0.6964], ["O", 0.8104, 0.9634, 0.6814], ["O", 0.1304, 0.7573, 0.7476], ["O", 0.1089, 0.1623, 0.8206], ["Al", 0.1191, 0.8285, 0.7835], ["O", 0.6187, 0.3084, 0.8631], ["Zn", 0.1255, 0.3142, 0.799], ["O", 0.2144, 0.3825, 0.725], ["O", 0.3118, 0.6661, 0.7756], ["O", 0.5368, 0.556, 0.7556], ["O", 0.857, 0.534, 0.6954], ["Al", 0.7494, 0.2647, 0.8497], ["Al", 0.686, 0.9687, 0.7055], ["Zn", 0.7501, 0.4262, 0.7255], ["O", 0.355, 0.1909, 0.6329], ["O", 0.1515, 0.5041, 0.6776], ["O", 0.6534, 0.6658, 0.6908], ["O", 0.4014, 0.0796, 0.9016], ["Al", 0.8601, 0.6482, 0.8887], ["Al", 0.6714, 0.3249, 0.789], ["O", 0.6046, 0.7866, 0.6369], ["Al", 0.5275, 0.5171, 0.7929], ["Al", 0.0801, 0.4225, 0.8563], ["O", 0.7157, 0.1092, 0.7276], ["O", 0.3489, 0.4759, 0.7986], ["O", 0.8813, 0.6638, 0.8515], ["O", 0.8293, 0.6624, 0.6359], ["O", 0.7877, 0.1148, 0.9604], ["Al", 0.4825, 0.2732, 0.8376], ["Al", 0.0754, 0.358, 0.6532], ["Zn", 0.7039, 0.8847, 0.8057], ["Zn", 0.8989, 0.3725, 0.9076], ["O", 0.5627, 0.3702, 0.9219], ["O", 0.9161, 0.1926, 0.6364], ["Zn", 0.88, 0.1622, 0.7559], ["O", 0.5043, 0.5146, 0.962], ["Al", 0.8197, 0.818, 0.7006], ["Al", 0.0465, 0.7343, 0.8362], ["Zn", 0.0091, 0.7227, 0.7148], ["Al", 0.302, 0.7965, 0.7563], ["O", 0.6363, 0.6593, 0.814], ["O", 0.0438, 0.9353, 0.7762], ["O", 0.484, 0.3204, 0.6744], ["O", 0.3712, 0.7265, 0.8402], ["Al", 0.5602, 0.6282, 0.6584], ["O", 0.9557, 0.9897, 0.9615], ["O", 0.662, 0.3146, 0.637], ["Al", 0.0183, 0.9833, 0.8114], ["Al", 0.5577, 0.2387, 0.8974], ["O", 0.0687, 0.2196, 0.6785], ["O", 0.3047, 0.382, 0.9208], ["Al", 0.2933, 0.7263, 0.8742], ["Zn", 0.9862, 0.9568, 0.9007], ["O", 0.0081, 0.3347, 0.7727], ["O", 0.425, 0.936, 0.7331], ["O", 0.6421, 0.8183, 0.8588], ["Al", 0.7239, 0.4663, 0.9407], ["O", 0.7157, 0.6703, 0.8833], ["O", 0.0415, 0.4933, 0.6345], ["O", 0.8442, 0.5167, 0.9126], ["O", 0.1695, 0.7739, 0.8634], ["O", 0.3285, 0.6366, 0.9622], ["Al", 0.8006, 0.9642, 0.9479], ["Al", 0.4193, 0.209, 0.7039], ["O", 0.5603, 0.2517, 0.7268], ["O", 0.1064, 0.2905, 0.8729], ["O", 0.5248, 0.4987, 0.632], ["O", 0.6796, 0.0919, 0.8565], ["Al", 0.986, 0.8133, 0.6481], ["O", 0.5497, 0.3705, 0.8042], ["O", 0.2093, 0.5448, 0.8801], ["Al", 0.3743, 0.3561, 0.6506], ["O", 0.4511, 0.8825, 0.8842], ["O", 0.7905, 0.4307, 0.7637], ["O", 0.3444, 0.2137, 0.9625], ["O", 0.3075, 0.9037, 0.7851], ["O", 0.3935, 0.5035, 0.6731], ["Zn", 0.9588, 0.4671, 0.7895], ["O", 0.1365, 0.8623, 0.963], ["Al", 0.3963, 0.9308, 0.9168], ["O", 0.0361, 0.5886, 0.9607], ["O", 0.4243, 0.0728, 0.6831], ["Zn", 0.7661, 0.4851, 0.66], ["Al", 0.5569, 0.9143, 0.8514], ["Al", 0.4983, 0.8621, 0.647], ["Al", 0.3072, 0.6109, 0.8116], ["Al", 0.6566, 0.7847, 0.8941], ["O", 0.6907, 0.8459, 0.7279], ["O", 0.7027, 0.3265, 0.964], ["O", 0.876, 0.7824, 0.7332], ["O", 0.5082, 0.0187, 0.634], ["O", 0.5692, 0.1444, 0.7783], ["O", 0.841, 0.9934, 0.7783], ["O", 0.1338, 0.4758, 0.8221], ["O", 0.9756, 0.7827, 0.912], ["Al", 0.9447, 0.0752, 0.6584], ["Al", 0.9182, 0.9333, 0.7531], ["O", 0.9898, 0.9722, 0.6355], ["O", 0.9689, 0.8294, 0.6835], ["O", 0.2135, 0.3476, 0.6336], ["O", 0.0394, 0.6621, 0.8024], ["O", 0.5078, 0.7001, 0.9139], ["Al", 0.2846, 0.5148, 0.6991], ["Al", 0.1304, 0.2058, 0.7138], ["O", 0.1302, 0.0459, 0.8748], ["O", 0.9124, 0.3766, 0.8667], ["O", 0.2546, 0.1571, 0.7139], ["O", 0.8018, 0.9295, 0.9119], ["Al", 0.4142, 0.3529, 0.9401], ["Al", 0.495, 0.6633, 0.9486], ["Al", 0.6656, 0.162, 0.9476], ["O", 0.7847, 0.3321, 0.8152], ["O", 0.698, 0.221, 0.9131], ["Al", 0.4936, 0.1786, 0.6515], ["O", 0.4031, 0.6518, 0.7206], ["O", 0.4995, 0.0082, 0.9538], ["O", 0.6469, 0.8168, 0.9635], ["O", 0.1189, 0.7809, 0.6353], ["Al", 0.1911, 0.4052, 0.9022], ["O", 0.2531, 0.7553, 0.919], ["O", 0.3592, 0.2962, 0.8539], ["Al", 0.9974, 0.7261, 0.9455], ["Al", 0.1795, 0.6047, 0.9401], ["Zn", 0.3171, 0.5087, 0.7563], ["O", 0.1185, 0.9051, 0.8226], ["Al", 0.5684, 0.6669, 0.7264], ["O", 0.5296, 0.8977, 0.6835], ["Al", 0.168, 0.6545, 0.656], ["Zn", 0.262, 0.9863, 0.861], ["O", 0.9801, 0.0853, 0.7315], ["O", 0.3337, 0.7167, 0.6359], ["Al", 0.181, 0.2, 0.8559], ["O", 0.2221, 0.7674, 0.6863], ["O", 0.8624, 0.891, 0.8295], ["O", 0.4189, 0.0913, 0.8315], ["O", 0.0806, 0.4301, 0.9263]]}, "structure_after_r2scan": {"lattice_angstrom": [[9.567, 5.524, 0.0], [-9.567, 5.524, 0.0], [0.0, 0.0, 47.032]], "sites_fractional": [["Ga", 0.0047, 0.499, 0.5962], ["Ga", 0.1636, 0.8271, 0.597], ["Ga", 0.9997, 0.9983, 0.5959], ["Ga", 0.1746, 0.3358, 0.5952], ["Ga", 0.3324, 0.67, 0.5965], ["Ga", 0.3331, 0.1669, 0.5947], ["Ga", 0.5055, 0.5009, 0.5935], ["Ga", 0.6616, 0.8265, 0.5971], ["Ga", 0.5034, 0.007, 0.5944], ["Ga", 0.6692, 0.3329, 0.5975], ["Ga", 0.832, 0.6631, 0.5967], ["Ga", 0.8443, 0.1716, 0.5982], ["N", 0.1676, 0.6665, 0.5819], ["N", 0.3302, 0.997, 0.583], ["N", 0.1653, 0.1645, 0.5822], ["N", 0.339, 0.5068, 0.5824], ["N", 0.5012, 0.8361, 0.5829], ["N", 0.5037, 0.3323, 0.5815], ["N", 0.6709, 0.6693, 0.582], ["N", 0.8297, 0.9967, 0.5845], ["N", 0.6761, 0.1704, 0.5833], ["N", 0.8357, 0.4985, 0.5837], ["N", 0.9993, 0.8317, 0.5829], ["N", 0.0061, 0.3338, 0.5821], ["Ga", 0.1668, 0.6667, 0.5411], ["Ga", 0.332, 0.9989, 0.5414], ["Ga", 0.1662, 0.1663, 0.541], ["Ga", 0.3337, 0.5014, 0.5411], ["Ga", 0.5001, 0.8333, 0.5414], ["Ga", 0.5011, 0.3331, 0.5408], ["Ga", 0.668, 0.6679, 0.5409], ["Ga", 0.8323, 0.9998, 0.5422], ["Ga", 0.6691, 0.1681, 0.5417], ["Ga", 0.8335, 0.4996, 0.5419], ["Ga", 1.0, 0.8329, 0.5416], ["Ga", 0.0005, 0.3333, 0.5413], ["N", 0.0, 0.5, 0.5277], ["N", 0.1667, 0.8333, 0.5277], ["N", 0.0, 0.0, 0.5277], ["N", 0.1667, 0.3333, 0.5277], ["N", 0.3333, 0.6667, 0.5277], ["N", 0.3333, 0.1667, 0.5277], ["N", 0.5, 0.5, 0.5277], ["N", 0.6667, 0.8333, 0.5277], ["N", 0.5, 0.0, 0.5277], ["N", 0.6667, 0.3333, 0.5277], ["N", 0.8333, 0.6667, 0.5277], ["N", 0.8333, 0.1667, 0.5277], ["Ga", 0.0, 0.5, 0.4861], ["Ga", 0.1667, 0.8333, 0.4861], ["Ga", 0.0, 0.0, 0.4861], ["Ga", 0.1667, 0.3333, 0.4861], ["Ga", 0.3333, 0.6667, 0.4861], ["Ga", 0.3333, 0.1667, 0.4861], ["Ga", 0.5, 0.5, 0.4861], ["Ga", 0.6667, 0.8333, 0.4861], ["Ga", 0.5, 0.0, 0.4861], ["Ga", 0.6667, 0.3333, 0.4861], ["Ga", 0.8333, 0.6667, 0.4861], ["Ga", 0.8333, 0.1667, 0.4861], ["N", 0.1667, 0.6667, 0.4725], ["N", 0.3333, 1.0, 0.4725], ["N", 0.1667, 0.1667, 0.4725], ["N", 0.3333, 0.5, 0.4725], ["N", 0.5, 0.8333, 0.4725], ["N", 0.5, 0.3333, 0.4725], ["N", 0.6667, 0.6667, 0.4725], ["N", 0.8333, 1.0, 0.4725], ["N", 0.6667, 0.1667, 0.4725], ["N", 0.8333, 0.5, 0.4725], ["N", 0.0, 0.8333, 0.4725], ["N", 1.0, 0.3333, 0.4725], ["Ga", 0.1667, 0.6667, 0.4309], ["Ga", 0.3333, 1.0, 0.4309], ["Ga", 0.1667, 0.1667, 0.4309], ["Ga", 0.3333, 0.5, 0.4309], ["Ga", 0.5, 0.8333, 0.4309], ["Ga", 0.5, 0.3333, 0.4309], ["Ga", 0.6667, 0.6667, 0.4309], ["Ga", 0.8333, 1.0, 0.4309], ["Ga", 0.6667, 0.1667, 0.4309], ["Ga", 0.8333, 0.5, 0.4309], ["Ga", 0.0, 0.8333, 0.4309], ["Ga", 1.0, 0.3333, 0.4309], ["N", 0.0, 0.5, 0.4173], ["N", 0.1667, 0.8333, 0.4173], ["N", 0.0, 0.0, 0.4173], ["N", 0.1667, 0.3333, 0.4173], ["N", 0.3333, 0.6667, 0.4173], ["N", 0.3333, 0.1667, 0.4173], ["N", 0.5, 0.5, 0.4173], ["N", 0.6667, 0.8333, 0.4173], ["N", 0.5, 0.0, 0.4173], ["N", 0.6667, 0.3333, 0.4173], ["N", 0.8333, 0.6667, 0.4173], ["N", 0.8333, 0.1667, 0.4173], ["Ga", 0.0, 0.5, 0.3757], ["Ga", 0.1667, 0.8333, 0.3757], ["Ga", 0.0, 0.0, 0.3757], ["Ga", 0.1667, 0.3333, 0.3757], ["Ga", 0.3333, 0.6667, 0.3757], ["Ga", 0.3333, 0.1667, 0.3757], ["Ga", 0.5, 0.5, 0.3757], ["Ga", 0.6667, 0.8333, 0.3757], ["Ga", 0.5, 0.0, 0.3757], ["Ga", 0.6667, 0.3333, 0.3757], ["Ga", 0.8333, 0.6667, 0.3757], ["Ga", 0.8333, 0.1667, 0.3757], ["N", 0.1667, 0.6667, 0.3621], ["N", 0.3333, 1.0, 0.3621], ["N", 0.1667, 0.1667, 0.3621], ["N", 0.3333, 0.5, 0.3621], ["N", 0.5, 0.8333, 0.3621], ["N", 0.5, 0.3333, 0.3621], ["N", 0.6667, 0.6667, 0.3621], ["N", 0.8333, 1.0, 0.3621], ["N", 0.6667, 0.1667, 0.3621], ["N", 0.8333, 0.5, 0.3621], ["N", 0.0, 0.8333, 0.3621], ["N", 1.0, 0.3333, 0.3621], ["H", 0.3333, 1.0, 0.3404], ["H", 0.1667, 0.1667, 0.3404], ["H", 0.3333, 0.5, 0.3404], ["H", 0.5, 0.8333, 0.3404], ["H", 0.6667, 0.6667, 0.3404], ["H", 0.6667, 0.1667, 0.3404], ["H", 0.8333, 0.5, 0.3404], ["H", 0.0, 0.8333, 0.3404], ["H", 1.0, 0.3333, 0.3404], ["Ga", 0.0023, 0.514, 0.998], ["Ga", 0.1625, 0.8386, 0.9996], ["Ga", 0.997, 0.9941, 0.9982], ["Ga", 0.1659, 0.3282, 0.0048], ["Ga", 0.3293, 0.6642, 0.0018], ["Ga", 0.3327, 0.1697, 0.9982], ["Ga", 0.5002, 0.4978, 0.001], ["Ga", 0.6646, 0.8327, 0.0031], ["Ga", 0.4934, 0.9963, 0.9962], ["Ga", 0.6703, 0.3331, 0.0033], ["Ga", 0.8289, 0.6649, 0.0005], ["Ga", 0.8304, 0.161, 0.9999], ["N", 0.1683, 0.6719, 0.0142], ["N", 0.3348, 0.0042, 0.0122], ["N", 0.1616, 0.1608, 0.014], ["N", 0.3315, 0.4965, 0.0144], ["N", 0.4952, 0.8338, 0.0134], ["N", 0.503, 0.3342, 0.0142], ["N", 0.6639, 0.6649, 0.0147], ["N", 0.8321, 0.9997, 0.0147], ["N", 0.6628, 0.16, 0.0133], ["N", 0.8362, 0.5019, 0.0146], ["N", 0.9921, 0.8304, 0.0148], ["N", 0.9991, 0.3375, 0.0104], ["Ga", 0.1665, 0.668, 0.0551], ["Ga", 0.3342, 0.0007, 0.054], ["Ga", 0.1658, 0.1638, 0.0554], ["Ga", 0.3342, 0.5004, 0.056], ["Ga", 0.4993, 0.8348, 0.055], ["Ga", 0.4998, 0.3331, 0.0553], ["Ga", 0.6673, 0.6664, 0.0557], ["Ga", 0.8342, 0.0001, 0.0554], ["Ga", 0.665, 0.1642, 0.0548], ["Ga", 0.8345, 0.5013, 0.0555], ["Ga", 0.9987, 0.8331, 0.0552], ["Ga", 0.9985, 0.3344, 0.0547], ["N", 0.0, 0.5, 0.0688], ["N", 0.1667, 0.8333, 0.0688], ["N", 0.0, 0.0, 0.0688], ["N", 0.1667, 0.3333, 0.0688], ["N", 0.3333, 0.6667, 0.0688], ["N", 0.3333, 0.1667, 0.0688], ["N", 0.5, 0.5, 0.0688], ["N", 0.6667, 0.8333, 0.0688], ["N", 0.5, 0.0, 0.0688], ["N", 0.6667, 0.3333, 0.0688], ["N", 0.8333, 0.6667, 0.0688], ["N", 0.8333, 0.1667, 0.0688], ["Ga", 0.0, 0.5, 0.1104], ["Ga", 0.1667, 0.8333, 0.1104], ["Ga", 0.0, 0.0, 0.1104], ["Ga", 0.1667, 0.3333, 0.1104], ["Ga", 0.3333, 0.6667, 0.1104], ["Ga", 0.3333, 0.1667, 0.1104], ["Ga", 0.5, 0.5, 0.1104], ["Ga", 0.6667, 0.8333, 0.1104], ["Ga", 0.5, 0.0, 0.1104], ["Ga", 0.6667, 0.3333, 0.1104], ["Ga", 0.8333, 0.6667, 0.1104], ["Ga", 0.8333, 0.1667, 0.1104], ["N", 0.1667, 0.6667, 0.1241], ["N", 0.3333, 1.0, 0.1241], ["N", 0.1667, 0.1667, 0.1241], ["N", 0.3333, 0.5, 0.1241], ["N", 0.5, 0.8333, 0.1241], ["N", 0.5, 0.3333, 0.1241], ["N", 0.6667, 0.6667, 0.1241], ["N", 0.8333, 1.0, 0.1241], ["N", 0.6667, 0.1667, 0.1241], ["N", 0.8333, 0.5, 0.1241], ["N", 0.0, 0.8333, 0.1241], ["N", 1.0, 0.3333, 0.1241], ["Ga", 0.1667, 0.6667, 0.1657], ["Ga", 0.3333, 1.0, 0.1657], ["Ga", 0.1667, 0.1667, 0.1657], ["Ga", 0.3333, 0.5, 0.1657], ["Ga", 0.5, 0.8333, 0.1657], ["Ga", 0.5, 0.3333, 0.1657], ["Ga", 0.6667, 0.6667, 0.1657], ["Ga", 0.8333, 1.0, 0.1657], ["Ga", 0.6667, 0.1667, 0.1657], ["Ga", 0.8333, 0.5, 0.1657], ["Ga", 0.0, 0.8333, 0.1657], ["Ga", 1.0, 0.3333, 0.1657], ["N", 0.0, 0.5, 0.1793], ["N", 0.1667, 0.8333, 0.1793], ["N", 0.0, 0.0, 0.1793], ["N", 0.1667, 0.3333, 0.1793], ["N", 0.3333, 0.6667, 0.1793], ["N", 0.3333, 0.1667, 0.1793], ["N", 0.5, 0.5, 0.1793], ["N", 0.6667, 0.8333, 0.1793], ["N", 0.5, 0.0, 0.1793], ["N", 0.6667, 0.3333, 0.1793], ["N", 0.8333, 0.6667, 0.1793], ["N", 0.8333, 0.1667, 0.1793], ["Ga", 0.0, 0.5, 0.2209], ["Ga", 0.1667, 0.8333, 0.2209], ["Ga", 0.0, 0.0, 0.2209], ["Ga", 0.1667, 0.3333, 0.2209], ["Ga", 0.3333, 0.6667, 0.2209], ["Ga", 0.3333, 0.1667, 0.2209], ["Ga", 0.5, 0.5, 0.2209], ["Ga", 0.6667, 0.8333, 0.2209], ["Ga", 0.5, 0.0, 0.2209], ["Ga", 0.6667, 0.3333, 0.2209], ["Ga", 0.8333, 0.6667, 0.2209], ["Ga", 0.8333, 0.1667, 0.2209], ["N", 0.1667, 0.6667, 0.2345], ["N", 0.3333, 1.0, 0.2345], ["N", 0.1667, 0.1667, 0.2345], ["N", 0.3333, 0.5, 0.2345], ["N", 0.5, 0.8333, 0.2345], ["N", 0.5, 0.3333, 0.2345], ["N", 0.6667, 0.6667, 0.2345], ["N", 0.8333, 1.0, 0.2345], ["N", 0.6667, 0.1667, 0.2345], ["N", 0.8333, 0.5, 0.2345], ["N", 0.0, 0.8333, 0.2345], ["N", 1.0, 0.3333, 0.2345], ["H", 0.3333, 1.0, 0.2562], ["H", 0.1667, 0.1667, 0.2562], ["H", 0.3333, 0.5, 0.2562], ["H", 0.5, 0.8333, 0.2562], ["H", 0.6667, 0.6667, 0.2562], ["H", 0.6667, 0.1667, 0.2562], ["H", 0.8333, 0.5, 0.2562], ["H", 0.0, 0.8333, 0.2562], ["H", 1.0, 0.3333, 0.2562], ["Al", 0.5618, 0.1125, 0.7421], ["Al", 0.46, 0.0155, 0.8049], ["O", 0.821, 0.6343, 0.9612], ["O", 0.571, 0.9559, 0.8167], ["Al", 0.741, 0.7329, 0.8451], ["Al", 0.3754, 0.9093, 0.6965], ["O", 0.8051, 0.9662, 0.6808], ["O", 0.1275, 0.7683, 0.7476], ["O", 0.1051, 0.1646, 0.8213], ["Al", 0.1174, 0.8341, 0.7838], ["O", 0.6197, 0.3203, 0.8638], ["Zn", 0.0987, 0.3002, 0.7984], ["O", 0.2095, 0.3831, 0.7243], ["O", 0.2961, 0.6576, 0.7726], ["O", 0.5382, 0.5601, 0.7555], ["O", 0.8496, 0.5361, 0.6959], ["Al", 0.7592, 0.2893, 0.8508], ["Al", 0.681, 0.9718, 0.7048], ["Zn", 0.741, 0.4292, 0.7259], ["O", 0.3557, 0.1934, 0.633], ["O", 0.15, 0.5063, 0.6772], ["O", 0.6524, 0.6673, 0.6906], ["O", 0.4105, 0.0885, 0.9029], ["Al", 0.8604, 0.6549, 0.889], ["Al", 0.6664, 0.3268, 0.7892], ["O", 0.6005, 0.7865, 0.6367], ["Al", 0.5246, 0.5203, 0.7929], ["Al", 0.0835, 0.4345, 0.856], ["O", 0.7072, 0.1117, 0.7266], ["O", 0.3432, 0.4716, 0.7965], ["O", 0.8809, 0.6696, 0.8519], ["O", 0.8267, 0.6642, 0.6361], ["O", 0.7926, 0.1225, 0.9606], ["Al", 0.4818, 0.2814, 0.8382], ["Al", 0.0732, 0.3594, 0.6532], ["Zn", 0.6956, 0.8826, 0.8064], ["Zn", 0.9071, 0.3837, 0.9079], ["O", 0.5654, 0.3748, 0.9231], ["O", 0.9138, 0.1936, 0.6357], ["Zn", 0.8664, 0.1591, 0.755], ["O", 0.5105, 0.5246, 0.9618], ["Al", 0.8159, 0.8233, 0.7011], ["Al", 0.044, 0.7341, 0.8361], ["Zn", 0.9987, 0.7245, 0.7161], ["Al", 0.2955, 0.7984, 0.7562], ["O", 0.6313, 0.662, 0.8147], ["O", 0.0402, 0.9411, 0.7772], ["O", 0.4889, 0.3251, 0.6742], ["O", 0.3635, 0.7172, 0.8338], ["Al", 0.5578, 0.6289, 0.6586], ["O", 0.9592, 0.9983, 0.9614], ["O", 0.6614, 0.3156, 0.6368], ["Al", 0.0185, 0.9856, 0.8128], ["Al", 0.5638, 0.2471, 0.8982], ["O", 0.061, 0.2215, 0.6784], ["O", 0.3229, 0.4047, 0.9183], ["Al", 0.305, 0.7332, 0.8665], ["Zn", 0.9916, 0.9666, 0.902], ["O", 0.994, 0.3319, 0.7715], ["O", 0.4195, 0.9379, 0.7332], ["O", 0.6473, 0.8328, 0.8598], ["Al", 0.7274, 0.4715, 0.9413], ["O", 0.714, 0.6751, 0.8838], ["O", 0.0423, 0.4947, 0.6339], ["O", 0.8488, 0.5267, 0.9135], ["O", 0.1732, 0.777, 0.8621], ["O", 0.3314, 0.639, 0.9627], ["Al", 0.8032, 0.9709, 0.9481], ["Al", 0.4165, 0.2119, 0.7035], ["O", 0.5512, 0.2533, 0.7276], ["O", 0.1071, 0.3017, 0.8729], ["O", 0.5233, 0.5, 0.632], ["O", 0.7098, 0.1246, 0.8618], ["Al", 0.9829, 0.8143, 0.6489], ["O", 0.5468, 0.3743, 0.8045], ["O", 0.2203, 0.5591, 0.8785], ["Al", 0.3737, 0.357, 0.6508], ["O", 0.4492, 0.8883, 0.8812], ["O", 0.7835, 0.4336, 0.7639], ["O", 0.3306, 0.2323, 0.9637], ["O", 0.3071, 0.904, 0.7859], ["O", 0.3911, 0.5027, 0.6729], ["Zn", 0.9536, 0.471, 0.7884], ["O", 0.1295, 0.8674, 0.964], ["Al", 0.3935, 0.9317, 0.9146], ["O", 0.039, 0.5914, 0.961], ["O", 0.4234, 0.0758, 0.683], ["Zn", 0.7538, 0.4854, 0.6611], ["Al", 0.5912, 0.9548, 0.8545], ["Al", 0.4945, 0.8622, 0.6471], ["Al", 0.2917, 0.5969, 0.8077], ["Al", 0.6596, 0.7924, 0.8947], ["O", 0.6862, 0.8488, 0.7266], ["O", 0.7061, 0.3326, 0.9647], ["O", 0.8697, 0.7853, 0.7339], ["O", 0.5077, 0.0201, 0.6338], ["O", 0.5654, 0.1455, 0.7786], ["O", 0.8224, 0.9887, 0.7771], ["O", 0.1214, 0.467, 0.8206], ["O", 0.9774, 0.7905, 0.9118], ["Al", 0.9405, 0.0766, 0.6582], ["Al", 0.913, 0.9359, 0.754], ["O", 0.9873, 0.9734, 0.6355], ["O", 0.9653, 0.834, 0.6841], ["O", 0.2119, 0.3471, 0.6336], ["O", 0.0351, 0.6655, 0.8019], ["O", 0.5111, 0.7186, 0.9145], ["Al", 0.2824, 0.5162, 0.6987], ["Al", 0.1238, 0.2072, 0.7134], ["O", 0.1319, 0.0548, 0.875], ["O", 0.9224, 0.4072, 0.8668], ["O", 0.2497, 0.1615, 0.7109], ["O", 0.805, 0.9373, 0.9121], ["Al", 0.417, 0.3642, 0.9399], ["Al", 0.4984, 0.6714, 0.9486], ["Al", 0.6698, 0.1693, 0.948], ["O", 0.7807, 0.3378, 0.8155], ["O", 0.7064, 0.2352, 0.9141], ["Al", 0.4942, 0.1802, 0.6516], ["O", 0.4033, 0.6525, 0.7194], ["O", 0.5058, 0.0178, 0.9551], ["O", 0.6507, 0.8233, 0.9638], ["O", 0.1143, 0.7809, 0.6353], ["Al", 0.2022, 0.4216, 0.901], ["O", 0.2514, 0.77, 0.9228], ["O", 0.3582, 0.3058, 0.8539], ["Al", 0.0013, 0.7298, 0.9448], ["Al", 0.1855, 0.6134, 0.9405], ["Zn", 0.316, 0.5039, 0.7551], ["O", 0.1185, 0.9074, 0.8231], ["Al", 0.5673, 0.6692, 0.7262], ["O", 0.5252, 0.8998, 0.6832], ["Al", 0.1659, 0.6556, 0.6559], ["Zn", 0.2556, 0.9893, 0.8591], ["O", 0.9762, 0.0858, 0.7317], ["O", 0.3309, 0.7184, 0.6353], ["Al", 0.1806, 0.2091, 0.8562], ["O", 0.2216, 0.7705, 0.6855], ["O", 0.8601, 0.8926, 0.8293], ["O", 0.4199, 0.0996, 0.8322], ["O", 0.0906, 0.4416, 0.9255]]}, "definitions": "The barrier for holes is the channel's valence edge less the insulator's, and that for electrons is the insulator's conduction edge less the channel's. By our own rule, the glass's valence edge passes over one filled level for every 20 anions, which in oxides usually puts it 0.2 to 0.7 eV under the highest, and with nitrogen can put it further. Its conduction edge passes over up to as many empty levels that are spread over fewer than ten atoms.", "run_times": ["r²SCAN and HSE06 on the channel's crystal (4 atoms): 11 s on 16 vCPUs (Intel Xeon).", "melt, quench and vibrations of the glass with PET-MAD, 6 runs (132 atoms): 2,350 to 3,470 s each on 4 vCPUs (AMD EPYC).", "r²SCAN relaxation of the glass in the DFT code, 6 runs (132 atoms): 108 to 522 s each on 16 vCPUs (AMD EPYC, Intel Xeon).", "levels of the glass in the DFT code, once with HSE06 and twice with dielectric-dependent PBE0, 6 runs (132 atoms): 245 to 534 s each on 16 vCPUs (AMD EPYC, Intel Xeon).", "melt and quench of the insulator on the channel with PET-MAD, 10 runs (309 atoms): 706 to 2,311 s each on 16 vCPUs (AMD EPYC, Intel Xeon).", "r²SCAN relaxation of the stack in the DFT code, 10 runs (399 atoms): 346 to 827 s each on 16 vCPUs (AMD EPYC, Intel Xeon)."]}